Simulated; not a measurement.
{"formula": "Ni5Pt", "space_group": "Cm", "property": "relaxed structure and formation energy", "method": {"name": "r²SCAN", "program": "dft", "known_error": "On magnetic metals in our tests, it missed measured formation enthalpies by 0.08 eV per atom and volumes by 2% on average. Its competing phases and elements may have used any of our builds. Put on one zero, their energies agreed within 0.13 meV per atom in nine of ten, but about one magnetic run in fifty ended in another state."}, "notes": ["A learned potential took the relaxation's first steps, and DFT finished it. No distortion of lower symmetry was looked for, except any that an order of spins or orbitals brings, so the crystal may be unstable against one.", "The values with spin–orbit coupling rest on a further run, with no atom moved and the spins started along c. All the others leave it out.", "The hull is built from a list of measured and predicted phases of these elements, in the same method. Most of those were relaxed by a learned potential and then loosely by DFT, which in a few left the potential's cell as it was.", "In our tests the cohesive energies of 22 transition metals missed by 0.4 eV per atom on average, and a compound carries its elements' errors in proportion.", "The states at the Fermi level are averaged over about 0.1 eV.", "A label such as Ni1 counts that element's sites, in the structure's order.", "The formation energy is relative to ferromagnetic fcc Ni and fcc Pt.", "r²SCAN can give a metal moments that are too large, or that the real one lacks, and can choose the wrong order."], "values": {"formation_energy_eV_per_atom": 0.017, "energy_above_hull_meV_per_atom": 77, "cohesive_energy_eV_per_atom": 4.81, "band_gap_eV": 0.0, "states_at_fermi_level_per_eV_per_atom": 1.18, "unenhanced_sommerfeld_coefficient_mJ_per_K2_per_mol_of_atoms": 2.77, "density_g_per_cm3": 11.74, "volume_Å3_per_atom": 11.51, "magnetic_order": "ferromagnetic", "kind_of_order_is_decided_in_this_method": true, "net_moment_μB_per_formula_unit": 4.09, "formation_energy_with_spin_orbit_eV_per_atom": 0.017, "band_gap_with_spin_orbit_eV": 0.0, "states_at_fermi_level_with_spin_orbit_per_eV_per_atom": 1.2, "dimensions_of_bonding": 3, "is_polar": true, "nearest_neighbours_Å": {"Ni–Ni": 2.39, "Ni–Pt": 2.55}, "neighbours": {"Ni1": "9 Ni at 2.49 to 2.70 Å and 3 Pt at 2.55 Å [anticuboctahedron]", "Ni2": "10 Ni at 2.39 to 2.70 Å and 2 Pt at 2.56 Å [anticuboctahedron]", "Ni3": "10 Ni at 2.44 to 2.65 Å and 2 Pt at 2.60 Å [anticuboctahedron]", "Ni4": "10 Ni at 2.39 to 2.59 Å and 2 Pt at 2.58 Å [anticuboctahedron]", "Ni5": "11 Ni at 2.45 to 2.59 Å and 1 Pt at 2.60 Å [anticuboctahedron]", "Pt": "10 Ni at 2.55 to 2.60 Å and 2 Pt at 2.59 Å [anticuboctahedron]"}, "lowest_mixture_of_other_formulas": [{"formula": "Ni3Pt", "space_group": "Pm-3m", "share_of_atoms": 0.667, "formation_energy_eV_per_atom": -0.09, "structure_is_from": "the Materials Project"}, {"formula": "Ni", "share_of_atoms": 0.333}], "energy_above_that_mixture_meV_per_atom": 77}, "structure": {"cell": {"a": 9.32, "b": 2.591, "c": 5.962, "beta": 106.33}, "sites": [["Ni", "2a", 0, 0, 0], ["Ni", "2a", 0.0489, 0, 0.5748], ["Ni", "2a", 0.343, 0, 0.6491], ["Ni", "2a", 0.3891, 0, 0.2665], ["Ni", "2a", 0.6694, 0, 0.3304], ["Pt", "2a", 0.7163, 0, 0.9209]], "relaxed_in": "r²SCAN", "before_relaxation": {"source": "a calculated one from the Alexandria database", "space_group": "Cm", "cell": {"a": 9.432, "b": 2.607, "c": 6.028, "beta": 106.02}, "sites": [["Ni", "2a", 0, 0, 0], ["Ni", "2a", 0.0511, 0, 0.5862], ["Ni", "2a", 0.3404, 0, 0.6528], ["Ni", "2a", 0.391, 0, 0.2734], ["Ni", "2a", 0.6691, 0, 0.3326], ["Pt", "2a", 0.7194, 0, 0.9283]]}}, "notes_on_the_results": {"notes": ["Another structure of this formula, one from Alexandria in space group Cmmm, lies 69 meV per atom below the crystal. That structure has a formation energy of −0.052 eV per atom and 11.4 Å³ per atom, and is listed with 6 atoms in its primitive cell. On its own mesh of k-points, that structure's gap is zero in r²SCAN."]}, "run_times": {"relaxation_and_ground_state": ["The learned potential PET-OMat, first guess at the structure, which DFT may not use (6 atoms): 9 s on 4 vCPUs (AMD EPYC).", "r²SCAN single point, 22 runs (6 atoms): from 12 s (480 k-points, light settings) to 52 s (480 k-points, spin-polarised, light settings) on 4 vCPUs (AMD EPYC), summing to 13 min.", "r²SCAN single point, 29 runs (spin-polarised): from 14 s (12 atoms, 300 k-points, light settings) to 55 s (12 atoms, 768 k-points) on 16 vCPUs (AMD EPYC), summing to 11 min.", "r²SCAN relaxation, 4 runs (spin-polarised, 6 steps): from 27 s (6 atoms, 576 k-points) to 70 s (12 atoms, 324 k-points) on 16 vCPUs (AMD EPYC), summing to 3.2 min.", "r²SCAN single point with band energies, 2 runs (6 atoms, 1,536 k-points, spin-polarised): 49 s (bands at 437 k-points) and 51 s (bands at 436 k-points) on 16 vCPUs (AMD EPYC).", "r²SCAN single point with density of states (6 atoms, 288 k-points, 2,304-point k-mesh for the density of states, spin-polarised): 31 s on 16 vCPUs (AMD EPYC).", "r²SCAN+SOC single point with density of states (6 atoms, 288 k-points, 2,304-point k-mesh for the density of states): 67 s on 16 vCPUs (AMD EPYC).", "Together these used 5.7 vCPU-hours."]}}